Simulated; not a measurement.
{"formula": "YSc3Se6", "space_group": "P2_1/m", "property": "point defect", "of": {"defect": "Y on Sc's site", "site": ["Sc", "2e", 0.7058, 0.25, 0.9802]}, "method": {"name": "r²SCAN supercell at one k-point, searched from several starting structures in PBEsol, corrected for its size, and set against HSE06's band edges", "program": "VASP 6.6.1, with our DFT code for the band edges and the permittivity, and pydefect 0.10.1 for the correction"}, "notes": ["An electron that might trap itself beside it wasn't sought. Only the nearest neighbours are listed, so longer bonds may be left out."], "caution": "Some of these results are doubtful; see the notes after them.", "structure": {"cell": {"a": 11.561, "b": 3.909, "c": 11.381, "beta": 112.37}, "sites": [["Y", "2e", 0.0491, 0.25, 0.2056], ["Sc", "2e", 0.1662, 0.25, 0.5957], ["Sc", "2e", 0.437, 0.25, 0.338], ["Sc", "2e", 0.7058, 0.25, 0.9802], ["Se", "2e", 0.1064, 0.25, 0.9684], ["Se", "2e", 0.3923, 0.25, 0.5616], ["Se", "2e", 0.4534, 0.25, 0.113], ["Se", "2e", 0.7418, 0.25, 0.757], ["Se", "2e", 0.7911, 0.25, 0.2385], ["Se", "2e", 0.9264, 0.25, 0.5878]], "relaxed_in": "r²SCAN", "starting_structure": "a calculated one from the Alexandria database"}, "values": {"host_band_gap_eV": 1.17, "stable_charges": [0], "transition_levels": [], "formation_energy_with_fermi_level_at_valence_band_top_eV": {"0": 0.01}, "formation_energy_with_fermi_level_in_mid_gap_eV": 0.01}, "ground_state": {"method": "r²SCAN", "program": "our DFT code", "energy_above_hull_meV_per_atom": 38, "magnetic_order": "none"}, "notes_on_the_results": {"notes": ["Charges from +2 to −2 were calculated, in a supercell of 60 atoms whose images lie 11.4 Å apart. There, at one mean-value k-point, away from Γ, VASP relaxed 19 defect structures with PBEsol, and then, with r²SCAN, the best at each charge that the defect held. A relaxation stops, often at its first step in the second functional, once it is predicted to gain under 4 meV more in the first or 8 meV in the second, and that gain is counted. One that runs out of steps may have up to 50 meV left. The size correction (after Kumagai and Oba) uses a static permittivity of 18 to 22 by axis. Of three sites it is on the one that is lowest at a charge of 0, by 0.04 and 0.05 eV in PBEsol. Its other charges were started only there, and on another site its levels may differ.", "Aligned by the mean electrostatic potential, HSE06's valence-band top lies 0.21 eV below r²SCAN's, and its conduction-band bottom 0.18 eV above r²SCAN's, whose gap is 0.78 eV with the supercell's settings. Unless it is said below, a deep level stays put while those edges move, so its depth changes by that edge's shift.", "The defect is neutral at every Fermi level, with no level in the gap.", "At a charge of 0, it has 7 Se at 2.74 to 3.34 Å, where Sc had 6 Se at 2.62 to 2.81 Å, and lies 0.3 Å off the site.", "These energies put the crystal 38 meV per atom above its competing phases of other formulas, so it is taken as level with them, which narrows the chemical potentials' range or fixes them.", "With the Fermi level at the valence-band top, the formation energy is 1.92 eV at a charge of +2. By these runs that charge is never stable, and in a larger cell the defect may not keep it.", "The remaining notes are on the crystal's structure and ground state.", "At its size, the gap in r²SCAN is typically 20 to 40% too narrow, by our tests, and can be under half the real one."], "on_the_method": {"known_error": "This sort of defect wasn't checked systematically, but donors' levels deeper than 0.1 eV were 0.4 eV from measured ones on average, and anion vacancies' 0.6 eV; formation energies were 0.5 eV off for Schottky and Frenkel pairs, nearly all in halides, and a like calculation of neutral oxygen vacancies was 0.8 eV off."}}, "run_times": {"this_property": ["Our DFT code, r²SCAN single point (20 atoms, 24 k-points): 44 s on 4 vCPUs (Intel Xeon).", "Our DFT code, HSE06 single point (20 atoms, 48 k-points): 3.9 min on 32 vCPUs (Intel Xeon).", "Our DFT code, r²SCAN single point with band energies (20 atoms, 48 k-points, bands at 4 k-points): 11 s on 16 vCPUs (AMD EPYC).", "Our DFT code, r²SCAN DFPT Γ-point phonons, permittivity and Born charges with their ground state (20 atoms, 90 k-points, further k-points of its own for the field's response): 5.5 min on 16 vCPUs (AMD EPYC).", "pydefect, finite-size charge corrections, 14 runs: 2 to 3 s each on 4 vCPUs (Intel Xeon), summing to 29 s.", "Its runs, timed or not, include those on the perfect crystal, and any on an element, but not those behind its hull of competing phases."]}}